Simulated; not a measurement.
{"formula": "YSbO2S", "space_group": "P2_1/m", "property": "Bader charges", "method": {"name": "r²SCAN, with Bader's analysis of the density", "program": "our DFT code", "known_error": "In our tests on over 100 crystals, our DFT code's and VASP's mean charges of an element differed by 0.01 e in the median, and by about 0.3 e at most, in perchlorates, where our DFT code's match a calculation with all the electrons."}, "notes": ["Sites are numbered by element in the order of the structure's list, and are given only where an element's atoms differ by 0.05 e or more.", "A Bader charge is not an oxidation state: in a salt it's usually smaller, and in an alloy it also counts how the atoms share the space.", "Our own script averages the atoms' charges, and gives any maximum of the density on a bond between two like atoms of a non-metal or metalloid to those atoms.", "The values leave out spin–orbit coupling.", "The remaining notes are on the crystal's structure and ground state.", "The gap in r²SCAN is typically 20 to 30% too narrow, by our tests."], "values": {"mean_charges_e": {"Y": 2.16, "Sb": 1.89, "O": -1.36, "S": -1.33}, "charges_of_unlike_sites_e": {"O1": -1.4, "O2": -1.32}, "mean_basin_volumes_Å3": {"Y": 13.2, "Sb": 19.6, "O": 13.2, "S": 30.0}}, "structure": {"cell": {"a": 6.267, "b": 3.899, "c": 7.572, "beta": 105.17}, "sites": [["Y", "2e", 0.2056, 0.25, 0.4314], ["Sb", "2e", 0.1805, 0.25, 0.9067], ["O", "2e", 0.9865, 0.25, 0.6451], ["O", "2e", 0.9877, 0.25, 0.1068], ["S", "2e", 0.5721, 0.25, 0.3129]], "relaxed_in": "r²SCAN", "starting_structure": "a calculated one from the Alexandria database"}, "ground_state": {"method": "r²SCAN", "program": "our DFT code", "energy_above_hull_meV_per_atom": 85, "magnetic_order": "none"}, "run_times": {"this_property": ["Our DFT code, r²SCAN single point with Bader charges (10 atoms, 200 k-points): 21 s on 4 vCPUs (AMD EPYC)."]}}